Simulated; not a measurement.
{"formula": "MgHgSe2", "space_group": "P-4m2", "property": "refractive index and optical absorption", "method": {"name": "r²SCAN+rVV10 by independent particles, moved to HSE06's gap, without excitons, local fields, phonons or spin–orbit coupling", "program": "dft", "known_error": "In our tests on 54 crystals with direct gaps over 1.2 eV, it missed the refractive index measured below the gap by 3% on average, while Abbe numbers were about a quarter too high, and absorption near the edge was often only half the measured."}, "notes": ["If p, d or f levels of Hg form a band edge, spin–orbit coupling mixes them, which can shrink the spread between polarisations.", "The onsets share the error of HSE06's gap. In our tests on 150 semiconductors to which it gave 1 to 4 eV, HSE06 missed the measured gap by 0.3 eV on average, and was up to about 1 eV too narrow in ionic ones.", "The remaining notes are on the crystal's structure and ground state.", "Without spin–orbit coupling, a narrow gap in r²SCAN+rVV10 of a compound of Sb, Te, Hg or Tl can be too wide as well as too narrow."], "caution": "Some of these results are doubtful; see the notes after them.", "structure": {"cell": {"a": 4.298, "c": 5.941}, "sites": [["Mg", "1a", 0, 0, 0], ["Hg", "1c", 0.5, 0.5, 0.5], ["Se", "2g", 0, 0.5, 0.2355]], "relaxed_in": "r²SCAN+rVV10", "starting_structure": "a guess, made by putting other elements into a structure that a learned potential had relaxed, and scaling its cell"}, "values": {"refractive_index_at_long_wavelengths": 2.54, "electronic_permittivity": 6.45, "refractive_index_at_589_nm": 2.81, "refractive_index_at_589_nm_by_polarisation": {"across c": 2.8, "along c": 2.83}, "birefringence_at_long_wavelengths": 0.027, "birefringence_at_589_nm": 0.028, "abbe_number": null, "onset_of_direct_absorption_at_1_per_μm_eV": 1.54, "onset_above_band_gap_eV": 0.04, "onset_of_direct_absorption_at_10_per_μm_eV": 2.82, "direct_absorption_at_589_nm_per_μm": 5.6, "efficiency_of_an_ideal_solar_cell_0.5_μm_thick_by_direct_absorption_percent": 30.0}, "ground_state": {"method": "r²SCAN+rVV10", "program": "dft", "energy_above_hull_meV_per_atom": 37, "magnetic_order": "none"}, "notes_on_the_results": {"notes": ["Every transition is moved up by 0.48 eV, which makes the least direct gap 1.51 eV, as in HSE06. That is also its band gap.", "The transition across r²SCAN+rVV10's least direct gap, at Γ, is allowed: its Kane energy 2|p|²/m is 5.99 eV, as a mean over polarisations (9.0 across c and 0.00 along c). That is summed over the 2 transitions within about 0.03 eV of the lowest.", "Some polarisation reaches 1 per μm at 1.53 eV, and at 1.73 eV all of them do, a spread of 0.20 eV. By axis, it is first reached at 1.53 eV across c and 1.73 eV along c.", "Up to 9 eV, the mean ε₂, smoothed by 0.1 eV, has peaks of 7.7 at 3.5 eV, 5.8 at 5.0 eV, 8.5 at 6.6 eV and 8.0 at 8.1 eV.", "Light of 589 nm lies above the direct gap, so the index there is the real part of a complex one, which we haven't tested and which can change fast with the wavelength. The mean index rises by 0.0525 from 656 to 486 nm, for an Abbe number of 34.4, which doesn't count, since the crystal absorbs at or near those wavelengths.", "Sunlight (AM1.5G) offers 28.7 mA/cm² above the band gap of 1.51 eV, of which a film 500 nm thick on a mirror, with no reflection at its front, absorbs 26.9. With only the radiative loss of a perfect absorber with that gap, a film's efficiency would be 30.0%.", "Spin–orbit coupling, which is left out, narrows the least direct gap by 0.12 eV, and may move the onsets by as much."]}, "run_times": {"this_property": ["HSE06 single point with band energies (4 atoms, 245 k-points, bands at 3 k-points): 26 s on 16 vCPUs (AMD EPYC).", "r²SCAN+rVV10 single point with independent-particle optics, 2 runs (4 atoms, 150 k-points): 12 s (1 k-point for the optics, 7 empty bands) and 70 s (21 empty bands, k·p interpolation between the k-points) on 4 vCPUs (AMD EPYC).", "Together these used 12 vCPU-minutes."]}}